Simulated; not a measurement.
{"formula": "La3Cu2Ga4", "space_group": "C2/m", "property": "Bader charges", "method": {"name": "r²SCAN, with Bader's analysis of the density", "program": "our DFT code", "known_error": "In our tests on over 100 crystals, our DFT code's and VASP's mean charges of an element differed by 0.01 e in the median, and by about 0.3 e at most, in perchlorates, where our DFT code's match a calculation with all the electrons."}, "notes": ["Sites are numbered by element in the order of the structure's list, and are given only where an element's atoms differ by 0.05 e or more.", "A Bader charge is not an oxidation state: in a salt it's usually smaller, and in an alloy it also counts how the atoms share the space.", "Our own script averages the atoms' charges, and gives any maximum of the density on a bond between two like atoms of a non-metal or metalloid to those atoms.", "Electrons between the atoms, as in an electride, count as an atom's unless the density has a maximum there."], "caution": "The crystal's structure or ground state is in some doubt; see the notes after the results.", "structure": {"cell": {"a": 10.945, "b": 4.457, "c": 8.649, "beta": 105.13}, "sites": [["La", "2a", 0, 0, 0], ["La", "4i", 0.3642, 0, 0.318], ["Cu", "4i", 0.3397, 0, 0.6746], ["Ga", "4i", 0.0977, 0, 0.4107], ["Ga", "4i", 0.2775, 0, 0.9316]], "relaxed_in": "r²SCAN", "starting_structure": "a calculated one from the Alexandria database"}, "values": {"mean_charges_e": {"La": 1.42, "Cu": -0.61, "Ga": -0.76}, "charges_of_unlike_sites_e": {"Ga1": -0.64, "Ga2": -0.88}, "mean_basin_volumes_Å3": {"La": 23.6, "Cu": 19.2, "Ga": 23.7}}, "ground_state": {"method": "r²SCAN", "program": "our DFT code", "energy_above_hull_meV_per_atom": 49, "magnetic_order": "none"}, "notes_on_the_results": {"notes": ["The remaining notes are on the crystal's structure and ground state.", "Started from a learned potential's guess instead, DFT relaxes the crystal into another form, with space group C2/m and 22.36 Å³ per atom, which is 20 meV per atom lower.", "Another structure of this formula, one built by analogy with a form of Dy₃Cu₂Ga₄, in space group Cm, lies 20 meV per atom below the crystal."]}, "run_times": {"this_property": ["Our DFT code, r²SCAN single point with Bader charges (9 atoms, 480 k-points): 19 s on 16 vCPUs (Intel Xeon)."]}}